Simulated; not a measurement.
{"formula": "Cu2HgSiSe3S", "space_group": "Cm", "property": "doping limits", "method": {"name": "r²SCAN supercells of the charged native defects, at one k-point, corrected for their size, and set against HSE06's band edges", "program": "VASP 6.6.1, with our DFT code for the band edges and the permittivity, and pydefect 0.10.1 for the correction", "known_error": "Where two crystals' limits differed by 0.75 eV or more, the one with the lower value had reached the higher measured carrier density in 26 of 26 p-type pairs, mostly against three oxides, and 36 of 47 n-type ones, and in wide gaps the limits can be too hopeful by 0.7 eV or more."}, "notes": ["A limit is the Fermi level at which the first of these native defects costs nothing, and says nothing of whether a dopant dissolves or is shallow.", "The remaining notes are on the crystal's structure and ground state.", "r²SCAN puts Cu's and Ag's filled d levels too high, so such a compound's gap is typically 0.6 to 1.1 eV too narrow, and can close."], "caution": "Some of these results are doubtful; see the notes after them.", "structure": {"cell": {"a": 8.026, "b": 8.051, "c": 6.669, "beta": 126.51}, "sites": [["Cu", "4b", 0, 0.2351, 0], ["Hg", "2a", 0.501, 0, 0.4883], ["Si", "2a", 1.0006, 0, 0.4774], ["Se", "2a", 0.6435, 0, 0.2122], ["Se", "4b", 0.1289, 0.2204, 0.7511], ["S", "2a", 0.0912, 0, 0.2314]], "relaxed_in": "r²SCAN", "starting_structure": "a calculated one from the Open Quantum Materials Database"}, "values": {"host_band_gap_eV": 1.08, "p_type_limit_above_valence_band_eV": 0.08, "n_type_limit_below_conduction_band_eV": 0.29, "growth_for_these_limits": "the only one that competing phases leave"}, "ground_state": {"method": "r²SCAN", "program": "our DFT code", "energy_above_hull_meV_per_atom": 11, "magnetic_order": "none"}, "notes_on_the_results": {"notes": ["The limits are from vacancies of Cu, Hg, Si, Se and S; the vacancy of a whole SiSe₃S ion; interstitial Cu, Hg, Si, Se and S; the antisites S on Cu, S on Hg, S on Si, Se on Cu, Se on Hg, Se on Si, Cu on S, Cu on Se, Hg on S, Hg on Se, Hg on Cu, Si on Cu, Si on Hg, Cu on Hg, Cu on Si, Si on S and Si on Se. Net charges are in brackets, with any spin. With its electrons paired, each is taken at its usual charges, or, if it has none, at growing charges of both signs, up to one that is too great for it, and beyond 4 only as far as its ions' full charges lead. Unpaired electrons are tried where one of those states has a level for them. A listed state needn't be the defect's stable one anywhere in the gap, and at a high charge may include carriers that the host traps beside it. No molecular ion was calculated as an interstitial. The supercell has 48 atoms, and its images lie 10.5 Å apart. There, at one mean-value k-point, away from Γ, VASP relaxed 120 defect structures with PBEsol, and then, with r²SCAN, each defect's best at each charge that it held. A relaxation stops, often at its first step in the second functional, once it is predicted to gain under 4 meV more in the first or 8 meV in the second, and that gain is counted. One that runs out of steps may have up to 50 meV left. The size correction (after Kumagai and Oba) uses a static permittivity of 11.7 to 16.2 by axis, from our DFT code's perturbation theory with r²SCAN. That functional gives this crystal a direct gap of only 0.37 eV, so the permittivity is a rough one, from a coarse k-mesh that avoids the points of high symmetry.", "Aligned by the mean electrostatic potential, HSE06's valence-band top lies 0.57 eV below r²SCAN's, and its conduction-band bottom 0.13 eV above r²SCAN's, whose gap is 0.37 eV with the supercell's settings. These values leave out spin–orbit coupling, which narrows the ground state's gap by 0.02 eV. The chemical potentials are bounded by the crystal's competing phases, calculated in our DFT code with r²SCAN at 0 K. Any lower form of its own formula is ignored. These energies put the crystal 11 meV per atom above its competing phases of other formulas, which is within the functional's error, so it is taken as level with them, which narrows the chemical potentials' range or fixes them.", "p-type limit: 0.08 eV, counted from the valence-band top into the gap. With the Fermi level there, Hg on Cu (+) costs nothing. By HSE06's edges that is too near the edge to tell whether p-type doping is hindered. This is with chemical potentials, counted from the elements at 0 K, of −0.09 eV for Cu, 0.00 eV for Hg, −0.55 eV for Si, −0.52 eV for Se and −0.88 eV for S, in equilibrium with elemental Hg, solid HgSe from the Materials Project, solid Cu₅Si₂S₇ (structure by analogy), solid Hg₂SiSe₄ (structure by analogy) and solid Cu₂HgSiSe₄ from the Materials Project. The limit depends on how stable solid Hg₂SiSe₄ really is, for which only a predicted structure was used.", "In that growth, with the Fermi level at the valence-band top, the formation energies, in the order in which the donors would pin it, are −0.08 eV for Hg on Cu (+), 0.30 eV for Hg on S (2+), 0.35 eV for Hg on Se (2+), 0.68 eV for Si on Cu (3+), 0.71 eV for Si on Hg (2+), 0.43 eV for interstitial Cu (+), 0.92 eV for interstitial Hg (2+), 1.02 eV for the S vacancy (2+), 2.22 eV for interstitial Si (4+), 1.20 eV for the Se vacancy (2+), 2.64 eV for the SiSe₃S vacancy (4+), 1.49 eV for Si on Cu (2+, spin 1/2), 2.53 eV for interstitial Si (3+, spin 1/2), 0.98 eV for Hg on S (+, spin 1/2), 1.03 eV for Hg on Se (+, spin 1/2), 3.49 eV for Se on Cu (3+), 3.91 eV for S on Cu (3+), 1.34 eV for Si on Hg (+, spin 1/2), 1.56 eV for Cu on Se (+), 1.74 eV for interstitial Hg (+, spin 1/2), 4.15 eV for S on Si (2+), 2.21 eV for Se on Cu (+), 2.45 eV for Se on Si (+, spin 1/2), 2.49 eV for Se on Hg (+, spin 1/2), 2.75 eV for Cu on S (+), 2.84 eV for S on Cu (+) and 3.14 eV for S on Si (+, spin 1/2). Where a defect costs more at a greater charge, by these energies it never takes that charge with the Fermi level in the gap. Hg on Cu (+) has 1 S at 2.56 Å and 3 Se at 2.63 to 2.66 Å, where Cu had 1 S at 2.27 Å and 3 Se at 2.43 Å.", "n-type limit: 0.29 eV, counted from the conduction-band bottom into the gap. With the Fermi level there, Cu on Hg (−) costs nothing. By HSE06's edges that is too near the edge to tell whether n-type doping is hindered. This is in the same growth. The limit depends on how stable solid Hg₂SiSe₄ really is, for which only a predicted structure was used.", "In that growth, with the Fermi level at the conduction-band bottom, the formation energies, in the order in which the acceptors would pin it, are −0.29 eV for Cu on Hg (−), −0.24 eV for the Cu vacancy (−), −0.05 eV for the Hg vacancy (2−), 0.69 eV for Cu on Si (2−, spin 1/2), 1.12 eV for Cu on Si (3−), 2.53 eV for the Si vacancy (4−), 1.56 eV for the Se vacancy (2−), 2.63 eV for the Si vacancy (3−, spin 1/2), 2.68 eV for Cu on Se (3−), 2.72 eV for Cu on S (3−), 1.96 eV for the S vacancy (2−), 2.20 eV for Si on S (2−), 2.32 eV for Si on Se (2−), 1.24 eV for the Se vacancy (−, spin 1/2), 1.26 eV for the S vacancy (−, spin 1/2), 2.52 eV for Hg on Se (2−), 5.13 eV for Hg on Se (4−), 2.58 eV for Hg on S (2−), 4.01 eV for Hg on Se (3−, spin 1/2), 2.93 eV for Cu on Se (2−, spin 1/2), 3.03 eV for Cu on S (2−, spin 1/2), 3.43 eV for interstitial S (2−), 3.60 eV for interstitial Se (2−), 1.92 eV for Si on S (−, spin 1/2), 1.94 eV for Cu on Se (−), 2.03 eV for Si on Se (−, spin 1/2), 2.12 eV for Cu on S (−), 2.19 eV for Hg on Se (−, spin 1/2), 2.26 eV for Hg on S (−, spin 1/2), 3.18 eV for interstitial S (−, spin 1/2) and 3.35 eV for interstitial Se (−, spin 1/2). Where a defect costs more at a greater charge, by these energies it never takes that charge with the Fermi level in the gap. Cu on Hg (−) has 1 S at 2.32 Å and 3 Se at 2.44 to 2.51 Å, where Hg had 1 S at 2.65 Å and 3 Se at 2.66 to 2.68 Å.", "S on Cu (2+), S on Hg (4+), S on Hg (2+), S on Hg (3+), S on Hg (+), Se on Cu (2+), Se on Hg (4+), Se on Hg (2+), Se on Hg (3+), Se on Si (2+), Cu on S (3+), Cu on S (2+), Cu on Se (3+), Cu on Se (2+), Hg on S (4+), Hg on S (3+), Hg on Se (4+) and Hg on Se (3+) are left out, since each doesn't hold that charge here, and takes electrons from the valence band or from distant atoms. Hg on S (4−) and Hg on S (3−) are left out, since each doesn't hold that charge here, and gives electrons to the conduction band or to distant atoms. Whether a defect holds a charge was tested only in PBEsol or r²SCAN, so a state that is left out might be held with the Fermi level between r²SCAN's band edge and HSE06's. The p-type limit lies beyond r²SCAN's own band edge, so such a state could pin the Fermi level sooner. A hole or an electron in a wide orbital that is made of a band's own states is taken to move with that band's edge from r²SCAN to HSE06. The formation energies above include that change, which is 1.15 eV for S on Cu (3+), 1.15 eV for S on Si (2+), 1.15 eV for Se on Cu (3+), 0.57 eV for Se on Hg (+, spin 1/2), 1.15 eV for Cu on S (+), 0.26 eV for the S vacancy (2−), 0.57 eV for the Si vacancy (3−, spin 1/2), 0.57 eV for Cu on S (2−, spin 1/2), 0.57 eV for Cu on Se (2−, spin 1/2), 0.13 eV for Hg on S (−, spin 1/2), 0.53 eV for Hg on Se (4−), 0.13 eV for Hg on Se (−, spin 1/2) and 0.40 eV for Hg on Se (3−, spin 1/2)."]}, "run_times": {"this_property": ["Our DFT code, r²SCAN single point (8 atoms, 60 k-points): 10 s on 4 vCPUs (AMD EPYC).", "Our DFT code, HSE06 single point with band energies (8 atoms, 100 k-points, bands at 3 k-points): 93 s on 16 vCPUs (AMD EPYC).", "Our DFT code, r²SCAN single point with band energies (8 atoms, 5×5×5 k-mesh, bands at 4 k-points): 16 s on 4 vCPUs (AMD EPYC).", "Our DFT code, r²SCAN DFPT permittivity and Born charges with their ground state (8 atoms, 60 k-points): 2.7 min on 16 vCPUs (AMD EPYC).", "Our DFT code, r²SCAN DFPT Γ-point phonons with their ground state (8 atoms, 60 k-points): 16 min on 16 vCPUs (AMD EPYC).", "pydefect, finite-size charge corrections, 178 runs: 2 to 4 s each on 4 vCPUs, summing to 7.7 min.", "Its runs, timed or not, include those on the perfect crystal, and any on an element, but not those behind its hull of competing phases."]}}